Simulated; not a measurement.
{"property": "capture of carriers at a defect's level", "host": "Hf₀.₅Zr₀.₅O₂ in hafnia's polar orthorhombic form, with Hf and Zr in alternate (001) planes", "formula": "HfZrO4", "space_group": "Pc", "defect": "Sr on a site of Hf", "symbol": "Sr_Hf", "level": "(+1/0)", "series": ["Capture at the levels of Sr_Hf in Hf₀.₅Zr₀.₅O₂ in hafnia's polar orthorhombic form, with Hf and Zr in alternate (001) planes", "Capture at the (+1/0) level of Sr_Hf in Hf₀.₅Zr₀.₅O₂ in hafnia's polar orthorhombic form, with Hf and Zr in alternate (001) planes, alone and with a neighbouring defect", "Capture at the (+1/0) level of defects on a site of Hf in Hf₀.₅Zr₀.₅O₂ in hafnia's polar orthorhombic form, with Hf and Zr in alternate (001) planes", "Capture at the (+1/0) level of Sr on a cation's site, in several hosts"], "method": "Every value is calculated by DFT, and not measured, in our plane-wave PAW DFT code. Each is under its method's name: the screened hybrid HSE06; DD-r²SCAN, which is r²SCAN with a share of 1/ε∞ = 0.205 of unscreened exact exchange; the middle-range hybrid HISS; or plain r²SCAN, whose gap is too narrow. The cell has 144 sites, on r²SCAN's lattice, with one mean-value k-point and smooth cutoffs centred on 510 eV (HSE06 and HISS) and 540 eV (DD-r²SCAN and r²SCAN). Each charge's start came from a search of many sites, shapes and spins in r²SCAN and HSE06, on an earlier build. HSE06 relaxed those starts. To find two states that a downhill path joins, one charge's structure is then given the other charge and relaxed. Each method relaxed both states at those spins, and followed each along the line through the minima, with closed shells kept unpolarised. Lower electronic states were searched for at both minima's structures, and not at the other points. The points take a looser SCF tolerance than the default, which moved a test's energy by under 0.2 meV. Where the carrier leaves its orbital on the defect, the difference of the two curves is extended as a straight line. Levels have Kumagai and Oba's correction (Phys. Rev. B 89, 195205), and count from that method's own band edges. The ions beyond the cell are added, as a second vibration that a point charge displaces, to the relaxation energies, Huang–Rhys factors, light, barriers and cross-sections. Cross-sections follow Alkauskas, Yan and Van de Walle (Phys. Rev. B 90, 075202), on each method's anharmonic curves. All take HSE06's electron–phonon coupling with the bands within 26 meV of the edge, uncorrected for the cell's charge, and a point charge's Sommerfeld factor at HSE06's harmonic mean mass. That analysis is by our own code. There is no spin–orbit coupling, dispersion term, vibrational entropy or narrowing of the gap by vibrations.", "lab_check": {"result": "This kind missed most of the marks that were set before it was compared with measurements. Only its levels passed. The figures are HSE06's, mostly for Si, Ge and GaN, and no gate oxide or silicon nitride was checked.", "levels": "Passed in HSE06 and DD-r²SCAN, and missed in the other two. 55 of 57 were found, and missed by 0.13 eV on average (10% of the gap), and by up to 0.67. DD-r²SCAN's missed by 0.13, HISS's by 0.18 and r²SCAN's by 0.28. Differences within a host missed by 0.14 eV, which is 90% of their mean size, though those over 0.2 eV had the right sign in 93% of pairs. The only three in oxides (Ga₂O₃ and ZnO) were all about 0.4 eV too shallow (34 to 71% of their depth). HSE06's gaps of GaN and AlN are 8% too narrow, and the other hybrids' 5 to 16% too wide. Oxides' gaps may be further off.", "relaxation_energies": "Missed. 20 were too large by 0.17 eV on average (53% of the measured mean), as an offset and not a factor, and the other hybrids' were larger still. In GaN about 0.07 eV of that comes from how the measured ones are defined. Changes within a host were good to 28%, and those over 0.1 eV had the right sign in 96% of pairs. Ten phonon energies were 37% too low, largely as they leave out the ions beyond the cell.", "light": "Missed. All 16 energies were too low, by 0.45 eV on average (17%; DD-r²SCAN's missed by 12% and HISS's by 11%) and by up to 1.3 in ZnO, though changes over 0.2 eV within a host all had the right sign. Ten widths in GaN were within 11% on average, but their order was unreliable.", "cross_sections": "Missed badly. 30 of 44 got a value. The 16 that release under three times their relaxation energy were off by a median factor of 10, and by up to 10⁵. The other 14 were off by a median factor of about 6,000, and by up to 10¹⁰ or more, nearly all too low, as were all 7 at attractive centres.", "barriers": "Missed. The cross-sections' own had a value for only 11, which missed by 0.02 eV on average, or as much as their size. Of the 16 classical barriers on the curves, 8 were under 0.1 eV, and the rest were 0.12 to 2.3 eV. So a high barrier or a small cross-section here doesn't show that the real capture is slow."}, "known_error": "A random sample, of 69 levels of 25 defects, was repeated in HSE06 in a cell about twice as large, at one k-point. In gaps over 2 eV the levels moved by 0.3% of the gap on average, the relaxation energies by 1.5% of their mean and the barriers by 5% of theirs. In narrower gaps those were 1.3%, 7% and 27%, the last mostly in a few cases. Cross-sections typically moved under twofold, but at worst by over 10⁵ (in Ge). By the later, fuller set of those repeats, about one in nine distances between the minima, and one in seven Huang–Rhys factors, moved by 10% or more. Searching 26 crossings in all coordinates changed their barriers by about 20% of their mean, and lowered 5 by over 0.1 eV. In a small cell, VASP's HSE06 repeated 172 sums of the two relaxation energies to 0.3% of their mean in the wider gaps, and to 0.5% in the narrower. In one more it ended in another electronic state, and was 55% higher. A barrier that rests on an extended curve is rough. Searching 61 defects again, with three times the random moves, found a lower state at 7 of their 183 stable charges (4%).", "definitions": "Q is the mass-weighted distance along the straight line from the higher charge's minimum (x = 0) to the lower's (x = 1). A charge's relaxation energy is its energy at the other's structure above its own minimum. Its phonon energy is from the cell's curvature along Q about that minimum, and its Huang–Rhys factor counts the phonons in its relaxation. A barrier on the curves is the least classical energy at which the two states meet, with the carrier at its band's edge. Tunnelling or a crossing off the line can make a real activation energy far lower, and a repulsive centre's field adds to it. Marcus's is (released − λ)²/4λ, for the mean relaxation energy λ, where the two are within twofold. A capture is inverted if it releases more than the final charge's relaxation energy. Light's energies are vertical ones, between the level and that band's edge. They're given where they lie in the gap and both charges keep the carrier on the defect, and don't show that it glows. A width is at half height, for a Gaussian. It takes one vibration along the line for all those in the cell, and so is narrower than they would give wherever soft and stiff ones both take part. A cross-section is for direct capture by many phonons alone, into one final structure, and is the coefficient over √(3kT/m), with the density-of-states mass. It leaves out capture through excited or hydrogen-like states, other vibrations, Auger capture and light, so a real one can be far larger. The carrier is taken to be in its band, though many oxides trap holes by themselves. A host's atom between the sites, with an empty site beside it, has sometimes just swung aside by about 1 Å, with its bonds whole. A small v is a vacancy.", "notes_with_values_in_HSE06_unless_they_name_another_method": ["In this host HSE06 traps a hole with no defect, about 0.35 eV from its band's edge. So a defect binds one only by as much as its level is deeper than that.", "Some of these results are doubtful; see the notes after them."], "band_gap_eV": {"HSE06": 5.62, "DD-r²SCAN": 6.33, "HISS": 6.49, "r²SCAN": 4.47}, "level_above_valence_band_eV": {"HSE06": 0.71, "DD-r²SCAN": 1.08, "HISS": 1.21, "r²SCAN": 0.05}, "distance_between_the_minima_u½Å": {"HSE06": 2.83, "DD-r²SCAN": 2.89, "HISS": 2.87, "r²SCAN": 2.7}, "longest_move_of_an_atom_Å": {"HSE06": 0.26, "DD-r²SCAN": 0.23, "HISS": 0.2, "r²SCAN": 0.27}, "part_of_each_relaxation_energy_from_ions_beyond_the_cell_eV": 0.29, "states": [{"charge": 1, "net_spin_μB": 1, "structure_in_HSE06": "One Sr lies on a 7-fold site of Hf, with 8 O at 2.34 to 2.80 Å. Of the host's other atoms, these have drawn together: O–O from 2.54 to 1.45 Å and Hf–O from 3.28 to 2.28 Å.", "relaxation_is_a_rough_one_from_an_extended_curve_in": "HSE06, DD-r²SCAN and r²SCAN", "relaxation_energy_eV": {"HSE06": 1.16, "DD-r²SCAN": 1.27, "HISS": 1.41, "r²SCAN": 0.8}, "phonon_energy_meV": {"HSE06": 33, "DD-r²SCAN": 33, "HISS": 35, "r²SCAN": 28}, "Huang_Rhys_factor": {"HSE06": 30.0, "DD-r²SCAN": 33.0, "HISS": 36.0, "r²SCAN": 22.0}}, {"charge": 0, "net_spin_μB": 0, "structure_in_HSE06": "One Sr lies on a 7-fold site of Hf, with 8 O at 2.33 to 2.88 Å. Of the host's other atoms, these have drawn together: O–O from 2.54 to 1.45 Å and Hf–O from 3.28 to 2.33 Å.", "relaxation_energy_eV": {"HSE06": 1.48, "DD-r²SCAN": 1.47, "HISS": 1.53, "r²SCAN": 1.24}, "phonon_energy_meV": {"HSE06": 35, "DD-r²SCAN": 34, "HISS": 36, "r²SCAN": 32}, "Huang_Rhys_factor": {"HSE06": 38.0, "DD-r²SCAN": 38.0, "HISS": 38.0, "r²SCAN": 33.0}}], "electron_capture": {"reaction": "Sr_Hf(+1) + e⁻ → Sr_Hf(0)", "centre": "attractive", "energy_released_eV": {"HSE06": 4.91, "DD-r²SCAN": 5.25, "HISS": 5.29, "r²SCAN": 4.42}, "Marcus's_barrier_eV": {"HSE06": 2.44, "DD-r²SCAN": "over 2.5", "HISS": 2.48, "r²SCAN": "over 2.5"}, "emitted_light_eV": {"HSE06": 3.43, "DD-r²SCAN": 3.78, "HISS": 3.76, "r²SCAN": 3.18}, "its_width_at_0_K_eV": {"HSE06": 0.63, "DD-r²SCAN": 0.6, "HISS": 0.61, "r²SCAN": 0.59}, "doubts_on_the_cross_section": "In HSE06 the capture releases over three times its relaxation energy, where one vibration gives far too little, and other routes usually take over. An attractive centre often captures much faster through its hydrogen-like states.", "direct_multiphonon_cross_section_at_300_K_cm²": {"HSE06": "under 1e-24", "DD-r²SCAN": "under 1e-24", "HISS": "under 1e-24", "r²SCAN": "under 1e-24"}, "in_HSE06": {"coupling_eV_per_u½Å": 0.0062, "coupling_taken_at": "Sr_Hf(+1)", "Sommerfeld_factor_at_300_K": 9.2}}, "hole_capture": {"reaction": "Sr_Hf(0) + h⁺ → Sr_Hf(+1)", "centre": "neutral", "energy_released_eV": {"HSE06": 0.71, "DD-r²SCAN": 1.08, "HISS": 1.21, "r²SCAN": 0.05}, "barrier_rests_on_an_extended_curve_in": "HSE06, DD-r²SCAN and r²SCAN", "barrier_on_the_curves_eV": {"HSE06": 0.05, "DD-r²SCAN": 0.01, "HISS": 0.01}, "Marcus's_barrier_eV": {"HSE06": 0.07, "DD-r²SCAN": 0.02, "HISS": 0.01, "r²SCAN": 0.23}, "absorbed_light_that_frees_the_carrier_eV": {"HSE06": 2.19, "DD-r²SCAN": 2.55, "HISS": 2.74, "r²SCAN": 1.29}, "direct_multiphonon_cross_section_at_300_K_cm²": {"HSE06": 3.4e-15, "DD-r²SCAN": 1.6e-14, "HISS": 1.5e-14, "r²SCAN": 9.6e-18}, "its_range_among_the_hybrids_in_decades": 0.7, "in_HSE06": {"coupling_eV_per_u½Å": 0.03, "coupling_taken_at": "Sr_Hf(+1)", "Sommerfeld_factor_at_300_K": 1.0, "coefficient_at_300_K_cm³_per_s": 2.5e-08, "cross_section_cm²": {"150 K": 3.2e-15, "450 K": 3.5e-15}, "its_activation_energy_near_300_K_eV": 0.0}}, "agreement_between_methods": {"the_level_lies": {"in the gap's lower half": "HSE06, DD-r²SCAN, HISS and r²SCAN"}, "the_lower_barrier_on_the_curves_is": {"the hole's": "HSE06, DD-r²SCAN, HISS and r²SCAN"}, "the_electron's_capture_is": {"inverted": "HSE06, DD-r²SCAN, HISS and r²SCAN"}, "the_hole's_capture_is": {"not inverted": "HSE06, DD-r²SCAN, HISS and r²SCAN"}, "range_of_λ_among_the_hybrids_as_percent_of_its_mean": 11}, "atoms_in_HSE06": {"orbital_that_takes_the_carrier": "By Löwdin's projections at x = 0.5 and one k-point, which can make like atoms differ, it has 54% on O4 (mostly p) and 24% on O9 (mostly p), and 5% on the half of the atoms that is furthest from the defect.", "bonds_and_near_distances_that_change_most_Å_from_+1_to_0": ["O4–O9 2.30 → 2.67", "Zr3–O9 2.274 → 2.131", "Zr2–O4 2.106 → 1.964", "Zr1–O4 2.129 → 2.035", "O12–Zr2 2.133 → 2.223", "Zr1–O10 2.225 → 2.305", "O8–Sr1 2.802 → 2.878"], "columns": "atom | place at x = 0, in Å from the defect's middle | move to x = 1, in Å | moments at x = 0 and 1, in μB | Bader charges likewise", "nearest_atoms": ["Sr1 | 0.00 0.00 0.00 | 0.01 0.01 0.04 | 0.01 0.00 | 1.62 1.62", "O1 | -1.33 -1.31 1.40 | -0.02 0.00 0.00 | 0.00 0.00 | -1.37 -1.36", "O2 | 1.95 0.97 -0.89 | 0.03 -0.02 0.04 | 0.00 0.00 | -1.36 -1.37", "O3 | -1.54 -1.32 -1.33 | 0.01 0.01 0.00 | 0.00 0.00 | -1.38 -1.38", "O4 | 0.95 1.01 2.02 | -0.18 -0.14 0.13 | 0.64 0.00 | -0.94 -1.34", "O5 | 1.33 -1.66 -1.30 | 0.00 0.00 0.00 | 0.00 0.00 | -1.38 -1.38", "O6 | 1.43 -1.58 1.39 | 0.01 -0.01 -0.01 | 0.00 0.00 | -1.37 -1.37", "O7 | -1.08 2.34 -0.79 | 0.01 -0.04 0.00 | 0.00 0.00 | -0.75 -0.75", "O8 | -1.70 1.34 1.78 | -0.11 0.02 0.04 | 0.03 0.00 | -1.38 -1.38", "Zr1 | 2.50 -0.31 2.63 | -0.06 0.11 -0.03 | -0.01 0.00 | 2.73 2.73", "Zr2 | -0.23 2.65 2.64 | 0.05 -0.13 0.01 | 0.01 0.00 | 2.73 2.72", "O9 | 3.20 1.45 1.81 | 0.15 0.03 -0.01 | 0.26 0.00 | -1.22 -1.38", "O10 | 4.05 -1.20 1.31 | 0.01 0.00 -0.02 | 0.00 0.00 | -1.38 -1.39", "O12 | -1.44 3.88 3.89 | 0.00 -0.01 0.00 | 0.00 0.00 | -1.38 -1.39", "Zr3 | 5.08 2.49 2.56 | 0.00 -0.02 -0.02 | 0.01 0.00 | 2.73 2.74"]}, "curves_in_HSE06": {"columns": "x | Q in u½Å | the cell's energy in eV above its own minimum, of Sr_Hf(+1) | of Sr_Hf(0). Brackets mark a point that the curve leaves out, as one charge's electrons are changing their state there or before it, and a dash one that wasn't obtained.", "points": ["-1.47 | -4.15 | 2.619 | (7.644)", "-1.10 | -3.11 | 1.415 | 5.513", "-0.74 | -2.08 | 0.613 | 3.721", "-0.38 | -1.06 | 0.154 | 2.299", "0.00 | 0.00 | 0.000 | 1.195", "0.25 | 0.71 | 0.063 | 0.665", "0.50 | 1.41 | 0.241 | 0.293", "0.75 | 2.12 | 0.507 | 0.072", "1.00 | 2.83 | (0.767) | 0.000", "1.35 | 3.81 | (0.900) | 0.136", "1.73 | 4.89 | – | 0.594", "2.13 | 6.01 | – | 1.395", "2.55 | 7.20 | – | 2.597"]}, "host_crystal": {"primitive_cell_Å": ["0.0000 5.0511 0.0000", "-0.0077 0.0000 5.0781", "5.2654 0.0000 -0.0080"], "supercell_matrix": [[-2, 1, -1], [1, -2, -1], [-1, -2, 1]], "nearest_image_Å": 12.5, "means_over_directions_in_r²SCAN": {"optical_permittivity": 4.88, "static_permittivity": 23.6, "mean_longitudinal_optical_phonon_meV": 83}, "masses_of_one_band_and_valley_in_HSE06": {"electron": {"density_of_states": 1.8, "harmonic_mean": 1.8}, "hole": {"density_of_states": 2.5, "harmonic_mean": 1.7}}}, "notes_on_the_results": {"notes_with_values_in_HSE06_unless_they_name_another_method": ["The search for starts, in HSE06 or r²SCAN, met a state well under its own lowest Sr_Hf(+1), at this charge or another, in which the host had rearranged further or another defect had formed. That state wasn't taken as a start.", "With no defect, this host traps two holes in HSE06 as an O–O bond, and this level is little deeper than that, if at all. "]}, "run_times": ["HSE06 relaxation and search for lower electronic states in our DFT code, 3 runs (144 atoms): 28 to 34 s each on one H100.", "HSE06 in our DFT code: both charges' relaxations, the points of both curves, and the searches for lower electronic states (144 atoms): 217 s on one H100.", "HSE06 relaxation of the perfect supercell, and band edges in the primitive cell, in our DFT code (144 atoms): 24 s on one H200.", "HSE06 electron–phonon couplings with the band edges in our DFT code (144 atoms): 147 s on one H100.", "DD-r²SCAN in our DFT code: both charges' relaxations, the points of both curves, and the searches for lower electronic states (144 atoms): 295 s on one H100.", "DD-r²SCAN relaxation of the perfect supercell, and band edges in the primitive cell, in our DFT code (144 atoms): 24 s on one H200.", "HISS in our DFT code: both charges' relaxations, the points of both curves, and the searches for lower electronic states (144 atoms): 301 s on one H100.", "HISS relaxation of the perfect supercell, and band edges in the primitive cell, in our DFT code (144 atoms): 34 s on one H200.", "r²SCAN in our DFT code: both charges' relaxations, the points of both curves, and the searches for lower electronic states (144 atoms): 1,025 s on 32 vCPUs (AMD EPYC 9755).", "r²SCAN relaxation of the perfect supercell, and band edges in the primitive cell, in our DFT code (144 atoms): 17 s on 32 vCPUs (AMD EPYC)."]}